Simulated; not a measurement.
{"formula": "Mg2TiSnO6", "space_group": "R3", "property": "Raman spectrum", "method": {"name": "harmonic modes at Γ, from force constants, Born charges and Raman tensors by perturbation theory in r²SCAN, with Placzek's formula for a powder's areas at 532 nm and 300 K, off resonance", "program": "The DFT code, with our own scripts for the modes, their symmetries and their areas", "known_error": "In our tests on 40 insulators, half of 110 measured Raman lines were met within 1.4%, and nine in ten within 7%; the line of largest area was the one that is measured strongest in 8 of 10 crystals (whose spectra we took from memory), and no efficiency was set against a measured one."}, "notes": ["Strongest means of largest area. Widths aren't calculated, and a narrow line may stand taller.", "Only a few kinds of bond are examined in naming a mode's motion, so it may also stretch others.", "Stability away from Γ wasn't calculated.", "The values leave out spin–orbit coupling.", "The remaining notes are on the crystal's structure and ground state.", "In a wide-gap oxide of Ti, V, Nb, Ta, Mo or W, the gap in r²SCAN is typically 0 to 15% below the measured edge of absorption, by our tests."], "caution": "Some of these results are doubtful; see the notes after them.", "structure": {"cell": {"a": 5.155, "c": 13.848}, "sites": [["Mg", "3a", 0, 0, 0], ["Mg", "3a", 0, 0, 0.4967], ["Ti", "3a", 0, 0, 0.209], ["Sn", "3a", 0, 0, 0.7086], ["O", "9b", 0.0378, 0.3447, 0.2716], ["O", "9b", 0.042, 0.6754, 0.7741]], "relaxed_in": "r²SCAN", "starting_structure": "a calculated one from the Alexandria database"}, "values": {"lines_allowed_by_symmetry": 18, "strongest_line_cm-1": 571, "strongest_line_percent_of_area": 15, "strongest_line_efficiency_1e-9_per_cm_per_sr": 100, "total_efficiency_1e-9_per_cm_per_sr": 670, "lines": [{"frequency_cm-1": 214, "symmetry": "A", "area_percent_of_strongest": 17, "kinetic_energy_and_motion": "Sn 39%, Mg 33%, O 17%"}, {"frequency_cm-1": 242, "symmetry": "E", "area_percent_of_strongest": 64, "kinetic_energy_and_motion": "Sn 42%, O 34%, Ti 18%"}, {"frequency_cm-1": 265, "symmetry": "A", "area_percent_of_strongest": 99, "kinetic_energy_and_motion": "Mg 33%, O 29%, Ti 29%"}, {"frequency_cm-1": 283, "symmetry": "E", "area_percent_of_strongest": 26, "kinetic_energy_and_motion": "O 54%, Mg 32%"}, {"frequency_cm-1": 301, "symmetry": "E", "area_percent_of_strongest": 26, "kinetic_energy_and_motion": "O 86%"}, {"frequency_cm-1": 308, "symmetry": "A", "area_percent_of_strongest": 11, "kinetic_energy_and_motion": "Mg 64%, O 35%"}, {"frequency_cm-1": 323, "symmetry": "E", "area_percent_of_strongest": 49, "kinetic_energy_and_motion": "Mg 41%, O 32%, Ti 25%"}, {"frequency_cm-1": 371, "symmetry": "E", "area_percent_of_strongest": 49, "kinetic_energy_and_motion": "Mg 47%, O 39%"}, {"frequency_cm-1": 398, "symmetry": "A", "area_percent_of_strongest": 38, "kinetic_energy_and_motion": "O 57%, Mg 25%, Ti 17%"}, {"frequency_cm-1": 424, "symmetry": "A", "area_percent_of_strongest": 49, "kinetic_energy_and_motion": "O 47%, Ti 25%, Mg 19%"}, {"frequency_cm-1": 424, "symmetry": "E", "area_percent_of_strongest": 22, "kinetic_energy_and_motion": "O 58%, Mg 38%"}, {"frequency_cm-1": 452, "symmetry": "A", "area_percent_of_strongest": 32, "kinetic_energy_and_motion": "O 92%"}, {"frequency_cm-1": 474, "symmetry": "E", "area_percent_of_strongest": 35, "kinetic_energy_and_motion": "O 85%"}, {"frequency_cm-1": 531, "symmetry": "E", "area_percent_of_strongest": 16, "kinetic_energy_and_motion": "O 86%; stretches Ti–O"}, {"frequency_cm-1": 533, "symmetry": "A", "area_percent_of_strongest": 3, "kinetic_energy_and_motion": "O 97%"}, {"frequency_cm-1": 571, "symmetry": "A", "area_percent_of_strongest": 100, "kinetic_energy_and_motion": "O 95%; stretches Sn–O and Ti–O"}, {"frequency_cm-1": 637, "symmetry": "E", "area_percent_of_strongest": 29, "kinetic_energy_and_motion": "O 96%; stretches Sn–O"}, {"frequency_cm-1": 739, "symmetry": "A", "area_percent_of_strongest": 2, "kinetic_energy_and_motion": "O 99%; stretches Sn–O and Ti–O"}], "optical_modes_by_where_symmetry_allows_them": {"Raman and infrared": "9A + 9E"}, "mean_electronic_permittivity": 4.29}, "ground_state": {"method": "r²SCAN", "program": "dft", "energy_above_hull_meV_per_atom": 30, "magnetic_order": "none"}, "notes_on_the_results": {"notes": ["The line at 265 cm⁻¹ is 99% as strong as the strongest, so a small error could make them change places.", "In the vibration at 571 cm⁻¹, with the largest move of an atom taken as 0.1 Å, the first-order changes of length include −0.08 to +0.09 Å for Ti–O (1.90 to 2.07 Å long, and changing most at 1.90), −0.08 to +0.10 Å for Sn–O (2.01 to 2.15 Å long, and changing most at 2.01) and −0.04 to −0.01 Å for Mg–O (2.01 to 2.19 Å long, and changing most at 2.13).", "For the three strongest lines, the sites with at least 15% of the kinetic energy are: O2 (52%) and O1 (44%) in the A line at 571 cm⁻¹; Mg2 (31%), Ti (29%) and O2 (20%) in the A line at 265 cm⁻¹; Sn (42%), O1 (30%) and Ti (18%) in the E line at 242 cm⁻¹. An element's sites are numbered in the structure's order.", "Polar modes are given at their transverse frequencies, with only the Raman area that is scattered within about 15 cm⁻¹ of those. Their longitudinal and oblique waves scatter at other frequencies, up to 772 cm⁻¹, and are left out of the lines, the total and the shares."]}, "run_times": {"this_property": ["r²SCAN DFPT Γ-point phonons, permittivity and Born charges with their ground state (10 atoms, 98 k-points, further k-points of its own for the field's response): 14 s on 16 vCPUs (AMD EPYC).", "r²SCAN DFPT Raman tensors and χ⁽²⁾ with their ground state (10 atoms, 3×3×3 k-mesh, 5×5×5 k-mesh for the density and further k-points of its own for the field's response): 33 s on 16 vCPUs (AMD EPYC).", "Together these used 13 vCPU-minutes."]}}